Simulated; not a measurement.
{"formula": "Ba2SrSnS4", "space_group": "Imma", "property": "relaxed structure and formation energy", "method": {"name": "r²SCAN+rVV10", "program": "dft"}, "notes": ["A learned potential took the relaxation's first steps, and DFT finished it. No distortion of lower symmetry was looked for, except any that an order of spins or orbitals brings, so the crystal may be unstable against one.", "The values with spin–orbit coupling rest on a further run, with no atom moved. All the others leave it out.", "The hull is built from a list of measured and predicted phases of these elements, in the same method. Most of those were relaxed by a learned potential and then loosely by DFT, which in a few left the potential's cell as it was.", "A label such as Ba1 counts that element's sites, in the structure's order.", "Our list of phases has no other structure of this formula, so none was compared.", "The gap in r²SCAN+rVV10 is typically 20 to 30% too narrow, by our tests."], "structure": {"cell": {"a": 8.696, "b": 8.728, "c": 12.313}, "sites": [["Ba", "4a", 0, 0, 0], ["Ba", "4c", 0.25, 0.25, 0.25], ["Sr", "4d", 0.25, 0.25, 0.75], ["Sn", "4b", 0, 0, 0.5], ["S", "8h", 0, 0.0099, 0.7441], ["S", "8i", 0.2388, 0.25, 0.505]], "relaxed_in": "r²SCAN+rVV10", "before_relaxation": {"source": "a calculated one from the Alexandria database", "space_group": "Imma", "cell": {"a": 8.782, "b": 8.81, "c": 12.431}, "sites": [["Ba", "4a", 0, 0, 0], ["Ba", "4c", 0.25, 0.25, 0.25], ["Sr", "4d", 0.25, 0.25, 0.75], ["Sn", "4b", 0, 0, 0.5], ["S", "8h", 0, 0.0101, 0.7442], ["S", "8i", 0.239, 0.25, 0.5051]]}}, "values": {"formation_energy_eV_per_atom": -1.92, "energy_above_hull_meV_per_atom": 79, "cohesive_energy_eV_per_atom": 4.69, "band_gap_eV": 1.83, "gap_is_direct": false, "least_direct_gap_eV": 2.22, "density_g_per_cm3": 4.33, "volume_Å3_per_atom": 29.21, "magnetic_order": "none", "formation_energy_with_spin_orbit_eV_per_atom": -1.917, "band_gap_with_spin_orbit_eV": 1.83, "least_direct_gap_with_spin_orbit_eV": 2.19, "dimensions_of_bonding": 3, "is_polar": false, "nearest_neighbours_Å": {"Sn–S": 3.01, "Sr–S": 3.02, "Ba–S": 3.14}, "neighbours": {"Ba1": "6 S at 3.15 Å [BaS₆ octahedron]", "Ba2": "6 S at 3.14 Å [BaS₆ octahedron]", "Sr": "6 S at 3.02 Å [SrS₆ octahedron]", "Sn": "6 S at 3.01 Å [SnS₆ octahedron]", "S1": "1 Sn at 3.01 Å, 2 Sr at 3.02 Å and 3 Ba (2 at 3.14 and 1 at 3.15 Å)", "S2": "2 Sn at 3.01 Å, 1 Sr at 3.02 Å and 3 Ba (1 at 3.14 and 2 at 3.15 Å)"}, "lowest_mixture_of_other_formulas": [{"formula": "BaSnS2", "space_group": "P2_1/c", "share_of_atoms": 0.5, "formation_energy_eV_per_atom": -1.53, "structure_is_from": "the Materials Project"}, {"formula": "BaS", "space_group": "Fm-3m", "share_of_atoms": 0.25, "formation_energy_eV_per_atom": -2.448, "structure_is_from": "the Materials Project"}, {"formula": "SrS", "space_group": "Fm-3m", "share_of_atoms": 0.25, "formation_energy_eV_per_atom": -2.489, "structure_is_from": "the Materials Project"}], "energy_above_that_mixture_meV_per_atom": 79}, "notes_on_the_results": {"notes": ["Through its 6 S, Ba1 shares edges with 6 Ba, 4 Sr and 2 Sn, and corners with 6 Sn. Through its 6 S, Ba2 shares edges with 6 Ba, 2 Sr and 4 Sn, and corners with 6 Sr. Through its 6 S, Sr shares edges with 6 Ba, 2 Sr and 4 Sn, and corners with 6 Ba. Through its 6 S, Sn shares edges with 6 Ba, 4 Sr and 2 Sn, and corners with 6 Ba.", "The formation energy is relative to bcc Ba, fcc Sr (ferromagnetic in r²SCAN+rVV10, unlike the real metal; the moments lower that metal by about 8 meV per Sr atom), grey Sn and orthorhombic S₈.", "No moments survive from a start with parallel spins.", "The band gap is indirect, from the zone-boundary point k = (0.5, 0, 0.5) to Γ. The least direct gap lies at the zone-boundary point k = (0.5, 0, 0.5). Here k is in the reciprocal axes of the conventional cell."], "on_the_method": {"known_error": "On compounds with a large volume per atom in our tests, it missed measured formation enthalpies by 0.06 eV per atom and volumes by 1.7% on average. Its competing phases and elements may have used any of our builds. Put on one zero, their energies agreed within 0.13 meV per atom in nine of ten, but about one magnetic run in fifty ended in another state."}}, "run_times": {"relaxation_and_ground_state": ["The learned potential PET-MAD, first guess at the structure, which DFT may not use (16 atoms): 17 s on 4 vCPUs (AMD EPYC).", "r²SCAN+rVV10 single point, 2 runs (16 atoms): 9 s (16 k-points) and 19 s (3×3×3 k-mesh, spin-polarised) on 4 vCPUs (AMD EPYC).", "r²SCAN+rVV10 relaxation, 2 runs (16 atoms): 9 s (3×3×3 k-mesh, 5 steps) and 11 s (108 k-points, 2 steps) on 16 vCPUs (AMD EPYC).", "r²SCAN+rVV10 single point with band energies, 2 runs (16 atoms, 3×3×3 k-mesh): 11 s (bands at 37 k-points) and 15 s (bands at 56 k-points) on 16 vCPUs (AMD EPYC).", "r²SCAN+rVV10+SOC single point with band energies (16 atoms, 16 k-points, bands at 9 k-points): 8 s on 16 vCPUs (AMD EPYC).", "Together these used 17 vCPU-minutes."]}}